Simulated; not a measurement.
{"formula": "Pd4Au3In", "space_group": "I4/mmm", "property": "Mössbauer parameters", "of": {"nucleus": "197Au"}, "method": {"name": "r²SCAN", "program": "dft", "known_error": "Those of linear gold(I) were 11 to 38% too small, and those of square-planar gold(III) up to 1.9 mm/s off, most of all where the measured one is near zero."}, "notes": ["Spin–orbit coupling is left out, which can move the gradients at and beside Au and In. In our tests it moved some heavy elements' by next to nothing, and Bi's in Bi₂Se₃ by over half."], "values": {"sites": {"Au1": {"isomer_shift_mm_per_s": null, "quadrupole_splitting_mm_per_s": -0.81, "Vzz_1e21_V_per_m2": -7.62, "asymmetry": 0, "Vzz_axis": "along c"}, "Au2": {"isomer_shift_mm_per_s": null, "quadrupole_splitting_mm_per_s": 0.09, "Vzz_1e21_V_per_m2": 0.86, "asymmetry": 0, "Vzz_axis": "along c"}}}, "structure": {"cell": {"a": 4.227, "c": 14.701}, "sites": [["Pd", "8g", 0, 0.5, 0.1237], ["Au", "2a", 0, 0, 0], ["Au", "4e", 0, 0, 0.2491], ["In", "2b", 0, 0, 0.5]], "relaxed_in": "r²SCAN", "starting_structure": "a calculated one from the Alexandria database"}, "ground_state": {"method": "r²SCAN", "program": "dft", "energy_above_hull_meV_per_atom": 0, "magnetic_order": "none"}, "notes_on_the_results": {"notes": ["The parameters are for atoms at rest. Velocities are for the γ ray of 77.3 keV. The splitting has the sign of eQVzz, for the ground level's tabulated quadrupole moment Q of +547 mb (Stone, IAEA, INDC(NDS)-0833, 2021). A site's number counts its element's sites in the structure's order.", "At Au1 the isomer shift comes out as +1.21 mm/s.", "At Au2 the isomer shift comes out as +0.52 mm/s.", "By Löwdin's projections in the DFT code, Au1's d orbitals hold 9.68 electrons, and dxy + dx²−y² − (dxz + dyz)/2 − dz² is −0.03, with z along the axis of Vzz; Au2's d orbitals hold 9.75 electrons, and dxy + dx²−y² − (dxz + dyz)/2 − dz² is +0.01, with z along the axis of Vzz. These counts move charge from anions to cations, so they compare only between sites with like neighbours, and to about 0.03 electron. A positive imbalance makes Vzz more positive, but uneven p orbitals, which aren't counted, often outweigh it.", "The isomer shift is against a source in Pt, from the density at the nucleus by a straight line that is fitted to the measured shifts of 12 sites. It misses those by nearly a fifth of their range, so the shift isn't given as a value."]}, "run_times": {"this_property": ["r²SCAN single point with electric field gradients (8 atoms, 3,087 k-points): 72 s on 4 vCPUs (Intel Xeon).", "r²SCAN single point with electric field gradients on a coarser k-mesh as a check (8 atoms, 1,728 k-points): 47 s on 4 vCPUs (Intel Xeon).", "r²SCAN single point (8 atoms, 800 k-points): 24 s on 4 vCPUs (AMD EPYC).", "Together these used 9.5 vCPU-minutes."]}}